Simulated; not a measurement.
{"material": "amorphous Zr₃₉La₂₂Si₂₀Y₁₉ oxide", "nominal_atomic_percent": {"La": 7.87, "O": 64.22, "Si": 7.16, "Y": 6.8, "Zr": 13.95}, "how_its_cells_were_made": "The learned potential PET-MAD-S 1.6 cooled 6 melts of about 100 atoms (starting temperature 3600 to 4400 K) at 80 to 98 K/ps, with its pressure corrected to DFT's, to 45% of their starting temperature, and then to 300 K in a few ps. VASP, in r²SCAN+rVV10 without spin, then relaxed each glass's atoms and volume at 0 K. Springs kept the hot anions from pairing. So fast a quench leaves more disorder than a real glass has, and the composition may really crystallise or unmix.", "cell": "Number 5 of 6. One cell's values scatter about the glass's.", "atoms_in_the_cell": {"La": 8, "O": 63, "Si": 8, "Y": 6, "Zr": 13}, "structure": {"method": "A learned potential's quench, last relaxed in r²SCAN+rVV10 by our DFT code.", "cubic_cell_side_angstrom": 11.028, "positions_angstrom": {"La": [[8.09, 6.62, 5.48], [9.75, 10.03, 9.93], [5.71, 4.59, 8.27], [2.14, 10.41, 0.07], [3.06, 5.11, 3.05], [4.61, 0.04, 6.46], [1.53, 8.08, 4.87], [9.02, 4.12, 10.8]], "O": [[8.4, 1.24, 5.79], [2.32, 5.94, 0.95], [2.55, 2.86, 9.25], [5.04, 5.65, 1.61], [5.95, 0.41, 2.18], [1.22, 7.06, 7.03], [9.63, 6.68, 10.46], [5.01, 2.05, 8.28], [5.69, 8.47, 2.87], [7.18, 6.3, 9.23], [4.46, 8.08, 9.2], [10.97, 1.28, 6.87], [10.58, 4.02, 5.96], [7.29, 4.31, 6.17], [3.77, 10.15, 3.95], [7.49, 2.9, 3.53], [0.6, 9.96, 5.81], [8.33, 9.68, 1.01], [0.02, 1.61, 4.26], [0.52, 0.62, 9.32], [4.49, 4.28, 6.04], [8.5, 8.43, 8.92], [0.4, 2.54, 11.01], [10.6, 6.46, 5.18], [9.41, 6.05, 7.86], [9.21, 1.43, 9.9], [5.43, 1.67, 4.87], [2.78, 3.36, 1.26], [7.89, 5.0, 1.75], [2.92, 9.31, 7.04], [8.89, 9.48, 6.21], [6.76, 3.1, 0.16], [1.95, 4.31, 6.68], [2.93, 6.19, 5.13], [6.35, 5.72, 4.04], [2.51, 2.62, 3.99], [10.97, 9.26, 0.62], [4.07, 9.49, 1.29], [2.56, 1.13, 6.37], [0.12, 4.95, 0.56], [8.32, 7.62, 3.14], [10.58, 3.36, 8.71], [9.55, 3.0, 1.9], [0.15, 7.53, 2.46], [2.0, 0.66, 1.9], [4.25, 4.81, 10.3], [3.69, 6.11, 7.71], [2.18, 8.02, 10.57], [6.32, 10.32, 10.25], [0.75, 4.44, 3.64], [9.16, 4.79, 3.94], [0.85, 9.25, 8.75], [3.17, 0.26, 8.95], [4.89, 3.39, 2.86], [6.72, 10.36, 7.82], [3.11, 7.72, 2.99], [6.48, 10.1, 5.24], [1.31, 5.79, 9.31], [7.58, 3.23, 8.68], [9.34, 10.5, 3.53], [6.28, 7.8, 0.31], [6.75, 8.02, 6.93], [4.49, 1.75, 10.76]], "Si": [[3.25, 5.28, 6.41], [8.52, 3.87, 2.75], [7.31, 9.54, 6.51], [8.73, 6.84, 9.13], [10.76, 2.0, 9.63], [10.63, 4.97, 4.59], [4.11, 8.96, 2.89], [3.72, 1.77, 9.29]], "Y": [[7.25, 0.68, 3.93], [4.1, 7.03, 0.15], [8.9, 2.92, 7.01], [6.72, 1.49, 9.73], [0.74, 2.43, 2.29], [3.86, 1.22, 2.99]], "Zr": [[0.58, 6.96, 0.55], [6.36, 8.55, 9.11], [5.94, 3.69, 4.7], [1.88, 4.22, 10.68], [6.69, 6.64, 2.29], [9.63, 8.93, 2.33], [1.32, 2.5, 5.58], [1.41, 10.82, 7.54], [0.36, 5.41, 7.61], [4.97, 3.63, 0.8], [2.45, 7.86, 8.44], [10.06, 0.12, 5.37], [6.3, 9.77, 1.13]]}}, "density": {"method": "The volume that VASP's r²SCAN+rVV10 gave after the learned potential's quench.", "known_error": "It was 4% from the measured density (root mean square) in 45 oxide glasses and dense films.", "g_per_cm3": 5.03}, "thermal_conductivity": {"method": "Calculated by the harmonic theory of Allen and Feldman, in r²SCAN+rVV10 without spin, by our plane-wave PAW DFT code. That relaxed the cell's atoms again at its volume, to 0.003 eV/Å, and found its force constants by perturbation theory, at 500 eV and Γ. They were interpolated to 4×4×4 wavevectors, with the long-ranged forces of the Born charges. A mode's diffusivity sums its couplings to the others by the heat flux, and we gave that sum's delta function a Gaussian's standard deviation of 1.1 meV, which is four spacings of the lower half of the modes. The modes have Bose–Einstein statistics, and the structure is frozen at every temperature. Anharmonicity, the long free paths of sound waves, any electrons' heat and a film's interfaces are left out.", "known_error": "It usually reads low, and it failed its check on films. For about 55 bulk oxide glasses at room temperature, it gave a median 0.8 of the measured value, and 0.65 to 1.1 for eight in ten. About a quarter of those were measured as diffusivities, which we multiplied by our own heat capacities. For 19 oxide and nitride films the median was 0.8 too, but that range was 0.5 to 1.6, and it predicted the changes between one laboratory's films no better than assuming none. In–Zn and In–Ga–Zn oxides read 0.45 to 0.75, and no oxide of Hf or Zr could be checked. Other temperatures are nearly unchecked, and the cold values can be much lower still, as Si₃N₄'s was at 100 K.", "at_300_k_w_per_m_k": 0.815, "along_x_y_and_z_at_300_k_w_per_m_k": [0.875, 0.772, 0.797], "by_temperature_w_per_m_k": {"100 K": 0.426, "150 K": 0.582, "200 K": 0.689, "250 K": 0.763, "300 K": 0.815, "400 K": 0.878, "500 K": 0.913, "600 K": 0.933}}, "dielectric_response": {"method": "Perturbation theory in r²SCAN+rVV10 by our DFT code, on a shifted 2×2×2 mesh, with the ions' part from the harmonic modes at Γ. One soft mode can dominate that part in a cell.", "known_error": "These weren't themselves checked against measurements. In 356 oxide cells both constants were a median 2% above those of a method in VASP, whose static constant erred by about 25% against measured oxides. That one was 1.6 to 1.8 times too high for five of nine films with much La or Zr, and only 0.4 to 0.6 of the four highest measured constants, those of Nb₂O₅, SrTa₂O₆, LaLuO₃ and a bismuth borate.", "electronic_dielectric_constant": 3.88, "static_dielectric_constant": 19.7, "mean_born_charges_e": {"La": 4.21, "O": -2.33, "Si": 3.24, "Y": 3.84, "Zr": 4.92}}, "run_times": ["r²SCAN+rVV10 relaxation, perturbation theory with a field and Allen–Feldman sums in our DFT code (98 atoms): 562 s on 16 vCPUs (AMD EPYC)."]}